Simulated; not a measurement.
{"formula": "YbSe2", "space_group": "P4/nmm", "property": "plasma frequency and Fermi velocity", "method": {"name": "r²SCAN", "program": "The DFT code and BoltzTraP2 26.3.1", "known_error": "In our tests on 28 metals, its plasma frequencies missed the measured ones by 13% in the median and were mostly too high, most of all in the magnets Fe and FeSn, at 1.7 and 2.6 times the measured."}, "notes": ["BoltzTraP2 interpolated the bands from 1728 irreducible k-points. The sums over the Fermi surface are at 300 K, without spin–orbit coupling. The plasma frequency is Drude's, unscreened. All electrons are taken to have one mean free path λ, which isn't calculated. Correlations that make electrons heavier are left out.", "These are the figures of the magnetic order that is given, and can change much with that order.", "The remaining notes are on the crystal's structure and ground state.", "r²SCAN binds trivalent Yb too weakly, by about 0.6 eV for each Yb atom beyond its usual error, and divalent YbCl₂ by 0.4, in our tests against measurement. It also puts Yb's filled 4f levels too high, which narrows the gap of a compound of divalent Yb or closes it.", "r²SCAN can give a metal moments that are too large, or that the real one lacks, and can choose the wrong order."], "caution": "The crystal's structure or ground state is in some doubt; see the notes after the results.", "structure": {"origin_choice": 2, "cell": {"a": 3.977, "c": 8.625}, "sites": [["Yb", "2c", 0.25, 0.25, 0.2897], ["Se", "2a", 0.75, 0.25, 0], ["Se", "2c", 0.25, 0.25, 0.6331]], "relaxed_in": "r²SCAN", "starting_structure": "a calculated one from the Materials Project"}, "values": {"plasma_frequency_eV": 4.34, "rms_fermi_velocity_1e5_m_per_s": 3.03, "resistivity_times_mean_free_path_1e-16_ohm_m2": 16.5, "lowest_plasma_frequency_eV": 0.85, "highest_plasma_frequency_eV": 5.28, "resistivity_times_mean_free_path_along_best_axis_1e-16_ohm_m2": 11.7, "resistivity_times_mean_free_path_along_worst_axis_1e-16_ohm_m2": 97.6, "spin_polarisation_of_current_percent": 38}, "ground_state": {"method": "r²SCAN", "program": "dft", "energy_above_hull_meV_per_atom": 40, "magnetic_order": "ferromagnetic", "kind_of_order_is_decided_in_this_method": false}, "notes_on_the_results": {"notes": ["The plasma frequency is 5.28 eV in the ab plane and 0.85 along c, with a root mean square of 4.34.", "The resistivity times λ is 11.7 × 10⁻¹⁶ Ω m² in the ab plane and 97.6 along c, with a harmonic mean of 16.5.", "The mean plasma frequency is 3.60 eV for the majority spin and 2.41 eV for the minority spin, which add in squares. In these sums the two spins have 0.08 and 1.70 states per eV and atom, with root-mean-square velocities of 11.9 and 1.72 × 10⁵ m/s. With one relaxation time, the current's spin polarisation is 38%, in favour of the majority spin.", "The remaining notes are on the crystal's structure and ground state.", "Learned potentials relaxed some other structures of this formula and put them higher, and DFT didn't calculate them, so one may still be lower.", "A distortion to a lower symmetry strains the crystal by up to 0.4%, which is averaged out in the structure that is given.", "With an open 4f shell on Yb, the crystal may really have a gap: in our tests r²SCAN left none in NaYbS₂, to which HSE06 gave 2.2 eV.", "Spin–orbit coupling takes the ground state's density of states at the Fermi level from 1.48 to 2.84 per eV per atom. So large a change may come from a sharp peak, and is then unreliable.", "Spin–orbit coupling takes the ground state's largest spin moment from 0.53 to 0.34 μB."]}, "run_times": {"this_property": ["r²SCAN single point with band energies, 9 runs (6 atoms, 648 k-points, spin-polarised): from 44 s (bands at 115 k-points) to 67 s (bands at 648 k-points) on 16 vCPUs (AMD EPYC), summing to 8.3 min.", "BoltzTraP2, band interpolation and Boltzmann transport, 4 runs (6 atoms, 12 bands): from 17 s (115 irreducible k-points) to 34 s (1,728 irreducible k-points) on 4 vCPUs (Intel Xeon), summing to 92 s.", "Together these used 2.3 vCPU-hours."]}}